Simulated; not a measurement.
{"formula": "BaSr2UO6", "space_group": "Pc", "property": "band gap", "method": {"name": "HSE06, without phonons or spin–orbit coupling, but for the values that name the coupling", "program": "dft", "known_error": "In our three tests on gaps that end in an empty f level, HSE06 without spin–orbit coupling lay 0 to 1.1 eV above the measured optical gap."}, "notes": ["The change that spin–orbit coupling makes to the gap is from HSE06 made self-consistent with it.", "Coordinates of k are in the reciprocal axes of the conventional cell."], "structure": {"cell": {"a": 6.131, "b": 6.283, "c": 10.663, "beta": 125.02}, "sites": [["Ba", "2a", 0, 0.2141, 0], ["Sr", "2a", 0.2582, 0.2448, 0.7487], ["Sr", "2a", 0.5201, 0.3011, 0.4943], ["U", "2a", 0.7607, 0.2496, 0.2513], ["O", "2a", 0.1015, 0.2111, 0.4758], ["O", "2a", 0.4413, 0.3026, 0.0243], ["O", "2a", 0.5355, 0.0716, 0.303], ["O", "2a", 0.631, 0.4885, 0.8147], ["O", "2a", 0.8656, 0.027, 0.6851], ["O", "2a", 0.983, 0.4418, 0.2062]], "relaxed_in": "r²SCAN", "starting_structure": "a calculated one from the Materials Project"}, "values": {"band_gap_eV": 4.17, "gap_type": "indirect", "valence_top_at": "Γ", "conduction_bottom_at": "zone-boundary point k = (0.5, 0, 0)", "least_direct_gap_eV": 4.2, "least_direct_gap_at": "zone-boundary point k = (0.5, 0.5, −0.5)", "band_gap_with_spin_orbit_eV": 3.83, "gap_type_with_spin_orbit": "indirect, but nearly direct", "least_direct_gap_with_spin_orbit_eV": 3.85}, "ground_state": {"method": "r²SCAN", "program": "dft", "energy_above_hull_meV_per_atom": 11, "band_gap_eV": 2.52, "band_gap_with_spin_orbit_eV": 2.19, "magnetic_order": "none"}, "run_times": {"this_property": ["HSE06 single point with band energies, 2 runs (20 atoms): 1.9 min (12 k-points, bands at 2 k-points) and 4.8 min (36 k-points, bands at 7 k-points) on 16 vCPUs (Intel Xeon).", "HSE06+SOC single point with band energies (20 atoms, 12 k-points, bands at 2 k-points): 3.4 min on 32 vCPUs (Intel Xeon).", "Together these used 3.6 vCPU-hours."]}}